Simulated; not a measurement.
{"material": "amorphous SiO₂/largely crystalline HfO₂ with an oxide layer of 50% Na and 50% Ti", "family": "dipole layers between amorphous silica and largely crystalline hafnia", "design": {"dopant": "Ti", "codopant": "Na", "share": 50}, "added_cations_1e14_per_cm2": {"Na": 3.63, "Ti": 3.63}, "method": "Learned potentials made this structure. NEP89 quenched the two films, and PET-MAD relaxed them, and then, with every mass set to 25 u, melted the middle of the stack at 5000 K, held it at 3200 K for 4.5 ps, cooled it to 1400 K in 9 ps and then to 100 K, and relaxed it. r²SCAN at 500 eV (PAW, Γ point, dipole correction) then relaxed it for up to 12 steps, towards 0.12 eV/Å. Atoms tagged 0 stayed where the potentials put them, and those tagged 2 moved as one body. The undoped stacks' and crystalline oxides' values were calculated beforehand in the DFT code, with the same PAW files. A threshold shift is the vacuum step of a blank, which is the same stack with a layer of HfO₂, less this stack's.", "check_against_measurements": "This method missed its check: for six elements, differences between mean shifts were 0.32 V off, where 0.25 was allowed and predicting no change gives 0.44. That supports a large change's direction, and not its size. The other quantities are unchecked. No measured shift was compared for Na. Measured with Ti alone, in other stacks: about +0.25 V for 1 nm of its oxide (Maeng et al., Applied Physics Letters 96, 082905, 2010).", "limits": "There is no silicon channel, gate metal or fixed charge, and the layer was put at the interface by hand. The potentials have no explicit long-range electrostatics. PET-MAD's energies favour large dipoles more than r²SCAN's do, so it probably exaggerates differences between layers. The slab's free faces can set its gap. The melt's height is fixed by an assumed volume for each oxide, which the added thickness mostly repeats.", "note": "This is one small glass. Its step scatters from glass to glass by 0.6 to 1.2 V, depending on the layer, so only the mean of many is a prediction. A state's shares are as the DFT code divides it among the atoms, and another division would give other shares.", "zero_of_the_shifts": "The blank only adds HfO₂ to HfO₂, which should shift nothing, yet its vacuum step lies 0.26 ± 0.05 V from that of the stack with no layer, for an unknown cause. So the zero of these shifts is unsure by about that much, and those from the blank were mostly more negative than the measured ones.", "threshold_shift_of_all_cells_V": {"mean": -0.97, "standard_error": 0.075, "cells": 127, "mean_from_the_stack_with_no_layer": -0.704}, "r2SCAN": {"vacuum_step_hafnia_less_silica_eV": -1.016, "slab_gap_eV": 3.517, "highest_filled_state_shares": {"O": 0.95, "Si": 0.01, "Hf": 0.01, "Na": 0.0, "Ti": 0.03}, "lowest_empty_state_shares": {"O": 0.22, "Si": 0.0, "Hf": 0.05, "Na": 0.0, "Ti": 0.72}, "threshold_shift_V": -0.889, "largest_force_left_eV_per_angstrom": 0.942, "dopants": {"Na": {"effective_coordination_number": 4.63, "oxygen_bond_angstrom": 2.415, "share_of_its_oxygens_on_Si": 0.58, "share_of_its_oxygens_on_Hf": 0.42}, "Ti": {"effective_coordination_number": 4.35, "oxygen_bond_angstrom": 1.876, "share_of_its_oxygens_on_Si": 0.38, "share_of_its_oxygens_on_Hf": 0.5}}, "Si_O_Si_bridges": 45, "oxygens_on_one_Si": 7, "O_O_bonds": 0}, "structure_from_the_learned_potentials": {"cell_angstrom": [10.5, 10.5, 29.0], "elements": "O O O O O Si O Si O O O O Si O Si O Si O Si O O O O Si O Si Si Si O Si O O O Si O Si Si O Si Si O O Si O O Si O Si O O O O O O O Si Si O O O O Si O O O O O O Si O O Si O Hf O O O O Hf Hf O O Hf O O Hf O O Hf O Hf O O O O O Hf O Hf O O O O O O O Hf O O O Hf Hf Hf O O Hf O Hf Hf O O O Hf Hf Hf O O O O O O Hf Hf Hf O O Hf O O O O O O Hf Na O Na O Na O Ti Na O O O Ti O O Ti O O Ti", "tags": "000101110101011001100000000101101110000000101101110011000101111110111101122221211211221121212222121122221221211221121212221111222112111211111212111111111111111111", "positions_angstrom": [[1.98, 3.914, 8.125], [7.871, 2.614, 8.243], [5.545, 5.747, 6.747], [4.339, 6.841, 9.154], [4.013, 0.08, 6.167], [1.075, 0.554, 12.407], [3.442, 5.052, 10.703], [0.051, 5.474, 11.681], [9.98, 6.447, 5.365], [6.161, 5.522, 10.479], [4.756, 4.007, 8.514], [5.071, 2.112, 13.613], [0.583, 4.335, 8.854], [5.647, 8.654, 10.719], [2.879, 4.488, 12.167], [0.914, 9.46, 9.104], [7.845, 2.907, 6.628], [1.199, 4.518, 12.375], [2.18, 10.352, 9.695], [8.814, 4.104, 6.107], [8.344, 1.584, 5.792], [6.611, 7.559, 8.424], [1.002, 4.284, 5.711], [5.262, 9.753, 6.783], [1.362, 9.98, 6.591], [8.335, 0.04, 6.315], [10.143, 5.045, 6.206], [8.634, 1.395, 12.389], [5.351, 8.254, 6.159], [6.393, 3.13, 13.737], [7.873, 2.457, 13.386], [2.798, 0.661, 8.418], [8.914, 5.358, 11.933], [4.352, 9.088, 11.7], [2.381, 0.978, 13.361], [9.176, 7.733, 6.004], [5.084, 4.227, 6.945], [10.095, 8.07, 7.3], [2.203, 3.553, 6.537], [0.196, 9.522, 7.656], [6.27, 3.27, 6.377], [4.989, 9.603, 8.37], [3.825, 1.553, 12.679], [9.394, 0.018, 7.57], [8.734, 1.546, 10.753], [4.715, 5.292, 9.691], [2.123, 1.965, 6.232], [10.263, 8.167, 12.87], [10.229, 1.408, 12.873], [10.42, 7.849, 14.43], [6.756, 10.362, 6.654], [8.835, 9.25, 5.386], [5.872, 0.014, 16.549], [3.407, 7.853, 12.196], [10.26, 2.956, 9.027], [2.582, 0.539, 6.819], [6.294, 7.138, 6.877], [3.221, 9.314, 10.314], [7.734, 7.048, 6.196], [7.625, 8.741, 14.763], [7.988, 3.853, 10.3], [7.386, 4.839, 11.376], [1.93, 4.701, 19.119], [0.483, 7.001, 11.978], [1.544, 0.814, 10.867], [10.331, 5.324, 7.808], [4.389, 0.268, 11.919], [0.543, 5.275, 10.141], [8.751, 2.664, 9.575], [1.517, 5.787, 16.004], [3.7, 4.014, 6.129], [5.332, 8.212, 9.207], [5.411, 2.227, 20.003], [1.834, 7.326, 22.107], [5.332, 0.642, 23.635], [0.084, 0.956, 21.809], [5.331, 3.45, 23.573], [0.52, 6.794, 18.058], [8.835, 2.075, 22.102], [1.667, 1.052, 18.172], [9.537, 8.42, 17.222], [1.832, 0.643, 23.63], [3.694, 3.512, 19.42], [3.786, 4.52, 17.238], [5.336, 8.703, 23.581], [5.335, 7.327, 22.112], [5.345, 6.582, 15.181], [10.355, 0.084, 18.863], [3.585, 9.991, 23.206], [1.807, 7.605, 20.076], [0.086, 9.993, 23.205], [5.229, 4.697, 19.613], [3.584, 0.957, 21.815], [8.834, 5.89, 23.632], [5.329, 5.889, 23.635], [7.088, 8.735, 21.63], [5.545, 5.177, 16.422], [0.084, 6.209, 21.813], [5.565, 1.01, 18.232], [2.898, 7.911, 14.902], [1.832, 5.889, 23.628], [3.584, 6.21, 21.812], [1.83, 3.45, 23.568], [7.083, 6.21, 21.82], [5.343, 7.466, 20.04], [3.577, 3.479, 21.618], [0.081, 4.739, 23.197], [1.761, 1.136, 16.282], [0.084, 8.73, 21.627], [8.822, 7.78, 19.817], [0.132, 3.77, 19.567], [3.58, 4.74, 23.199], [5.333, 2.075, 22.106], [8.859, 2.455, 20.006], [8.979, 4.954, 19.345], [7.085, 9.993, 23.211], [0.052, 2.616, 17.927], [1.833, 2.074, 22.099], [6.82, 8.737, 19.571], [1.837, 8.701, 23.576], [8.832, 3.451, 23.571], [0.079, 3.481, 21.614], [0.231, 8.584, 19.167], [7.659, 9.538, 16.523], [8.904, 1.378, 18.22], [8.788, 0.672, 16.367], [7.082, 3.484, 21.62], [7.084, 0.96, 21.821], [8.836, 8.702, 23.584], [3.52, 5.282, 13.391], [3.494, 7.168, 17.877], [7.082, 4.74, 23.204], [7.019, 3.865, 19.484], [3.572, 8.4, 19.441], [7.055, 7.91, 17.76], [8.839, 0.644, 23.632], [8.596, 6.515, 18.002], [7.063, 2.475, 18.007], [2.172, 9.628, 18.55], [5.049, 9.87, 19.281], [1.807, 2.292, 19.953], [3.592, 8.733, 21.625], [7.512, 10.438, 18.705], [8.835, 7.329, 22.112], [3.26, 2.769, 15.771], [0.609, 9.524, 12.554], [10.379, 1.877, 15.262], [8.724, 8.145, 12.367], [2.198, 7.257, 10.36], [7.734, 0.107, 12.635], [2.321, 5.85, 17.61], [3.107, 9.974, 15.512], [6.194, 3.723, 15.218], [6.478, 4.328, 12.62], [9.214, 5.94, 16.191], [7.216, 8.951, 13.082], [6.992, 5.255, 17.797], [5.361, 8.741, 13.155], [0.101, 7.019, 16.044], [3.704, 1.882, 18.073], [3.296, 2.914, 11.994], [3.997, 7.15, 13.903]]}, "structure_after_r2SCAN": {"cell_angstrom": [10.5, 10.5, 29.0], "elements": "O O O O O Si O Si O O O O Si O Si O Si O Si O O O O Si O Si Si Si O Si O O O Si O Si Si O Si Si O O Si O O Si O Si O O O O O O O Si Si O O O O Si O O O O O O Si O O Si O Hf O O O O Hf Hf O O Hf O O Hf O O Hf O Hf O O O O O Hf O Hf O O O O O O O Hf O O O Hf Hf Hf O O Hf O Hf Hf O O O Hf Hf Hf O O O O O O Hf Hf Hf O O Hf O O O O O O Hf Na O Na O Na O Ti Na O O O Ti O O Ti O O Ti", "tags": "000101110101011001100000000101101110000000101101110011000101111110111101122221211211221121212222121122221221211221121212221111222112111211111212111111111111111111", "positions_angstrom": [[1.98, 3.914, 8.125], [7.871, 2.614, 8.243], [5.545, 5.747, 6.747], [4.363, 6.826, 9.192], [4.013, 0.08, 6.167], [1.1, 0.486, 12.312], [3.472, 4.996, 10.682], [0.113, 5.362, 11.696], [9.98, 6.447, 5.365], [6.215, 5.447, 10.468], [4.756, 4.007, 8.514], [5.102, 2.117, 13.717], [0.583, 4.335, 8.854], [5.673, 8.647, 10.726], [2.927, 4.389, 12.126], [0.914, 9.46, 9.104], [7.845, 2.907, 6.628], [1.251, 4.319, 12.294], [2.204, 10.329, 9.692], [8.814, 4.104, 6.107], [8.344, 1.584, 5.792], [6.611, 7.559, 8.424], [1.002, 4.284, 5.711], [5.262, 9.753, 6.783], [1.362, 9.98, 6.591], [8.335, 0.04, 6.315], [10.143, 5.045, 6.206], [8.652, 1.237, 12.303], [5.351, 8.254, 6.159], [6.486, 3.082, 13.742], [7.848, 2.318, 13.23], [2.798, 0.661, 8.418], [8.969, 5.268, 11.884], [4.434, 9.027, 11.78], [2.324, 1.006, 13.313], [9.176, 7.733, 6.004], [5.084, 4.227, 6.945], [10.095, 8.07, 7.3], [2.203, 3.553, 6.537], [0.196, 9.522, 7.656], [6.27, 3.27, 6.377], [4.989, 9.603, 8.37], [3.851, 1.502, 12.778], [9.394, 0.018, 7.57], [8.792, 1.356, 10.659], [4.754, 5.267, 9.697], [2.123, 1.965, 6.232], [10.472, 8.092, 12.928], [10.227, 1.245, 12.808], [10.776, 7.974, 14.483], [6.756, 10.362, 6.654], [8.835, 9.25, 5.386], [6.759, -0.029, 16.538], [3.488, 7.784, 12.25], [10.26, 2.956, 9.027], [2.582, 0.539, 6.819], [6.294, 7.138, 6.877], [3.244, 9.32, 10.375], [7.734, 7.048, 6.196], [7.856, 8.65, 14.786], [7.941, 3.627, 10.424], [7.42, 4.753, 11.394], [2.812, 4.718, 19.177], [0.634, 6.824, 12.129], [1.576, 0.851, 10.804], [10.331, 5.324, 7.808], [4.447, 0.171, 12.122], [0.576, 5.289, 10.132], [8.764, 2.565, 9.574], [2.395, 5.57, 16.102], [3.7, 4.014, 6.129], [5.336, 8.213, 9.218], [6.389, 2.232, 19.942], [2.799, 7.316, 22.042], [6.296, 0.633, 23.57], [1.048, 0.947, 21.744], [6.295, 3.44, 23.508], [1.493, 6.875, 17.963], [9.799, 2.066, 22.037], [2.647, 1.002, 18.117], [10.438, 8.385, 17.137], [2.796, 0.634, 23.565], [4.627, 3.506, 19.366], [4.624, 4.455, 17.368], [6.3, 8.693, 23.516], [6.299, 7.317, 22.047], [5.464, 6.467, 15.108], [11.313, 0.041, 18.782], [4.549, 9.982, 23.142], [2.774, 7.569, 20.001], [1.05, 9.984, 23.14], [6.197, 4.683, 19.537], [4.548, 0.948, 21.75], [9.799, 5.881, 23.567], [6.294, 5.88, 23.57], [8.052, 8.725, 21.565], [6.195, 5.273, 16.479], [1.048, 6.2, 21.748], [6.524, 0.996, 18.205], [2.947, 7.886, 14.941], [2.797, 5.88, 23.563], [4.548, 6.2, 21.747], [2.795, 3.44, 23.503], [8.048, 6.201, 21.755], [6.315, 7.44, 19.978], [4.542, 3.47, 21.553], [1.046, 4.729, 23.132], [2.842, 0.99, 16.248], [1.048, 8.72, 21.562], [9.775, 7.743, 19.739], [1.059, 3.701, 19.5], [4.544, 4.73, 23.134], [6.297, 2.066, 22.041], [9.82, 2.405, 19.924], [9.919, 4.91, 19.206], [8.05, 9.983, 23.146], [1.039, 2.543, 17.85], [2.797, 2.065, 22.034], [7.789, 8.707, 19.503], [2.801, 8.691, 23.511], [9.797, 3.442, 23.506], [1.043, 3.471, 21.549], [1.161, 8.571, 19.133], [8.572, 9.494, 16.455], [9.868, 1.346, 18.105], [9.714, 0.614, 16.259], [8.046, 3.474, 21.555], [8.048, 0.951, 21.756], [9.8, 8.692, 23.519], [3.525, 5.254, 13.333], [4.505, 7.134, 17.778], [8.046, 4.731, 23.139], [7.971, 3.843, 19.388], [4.542, 8.356, 19.384], [7.958, 7.882, 17.679], [9.803, 0.634, 23.567], [9.514, 6.464, 17.859], [8.036, 2.439, 17.928], [3.164, 9.582, 18.487], [6.016, 9.84, 19.236], [2.761, 2.271, 19.894], [4.557, 8.724, 21.56], [8.479, 10.395, 18.604], [9.799, 7.32, 22.047], [4.193, 2.766, 15.818], [0.76, 9.412, 12.361], [11.471, 1.457, 15.134], [8.917, 8.009, 12.468], [2.228, 7.233, 10.414], [7.803, -0.084, 12.58], [3.167, 5.857, 17.666], [4.357, 9.546, 15.974], [6.465, 3.684, 15.242], [6.521, 4.326, 12.676], [10.26, 5.91, 16.126], [7.374, 8.777, 13.133], [7.882, 5.243, 17.622], [5.481, 8.56, 13.192], [1.111, 7.075, 15.936], [4.662, 1.848, 18.072], [3.455, 2.849, 11.977], [4.068, 7.027, 13.926]]}, "run_times": ["melt and quench of 2 cells with the learned potential PET-MAD, 64 runs (162 atoms): 1,758 to 5,861 s each on 4 vCPUs (AMD EPYC, Intel Xeon).", "r²SCAN relaxation, 127 runs (162 atoms): 90 to 885 s each on 16 vCPUs (AMD EPYC, Intel Xeon).", "HSE06 single point, 4 runs (162 atoms): 445 to 780 s each on 16 vCPUs (AMD EPYC, Intel Xeon)."]}